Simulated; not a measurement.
{"formula": "K2PbThS4", "space_group": "P2/m", "property": "electric field gradients and quadrupole couplings", "method": {"name": "r²SCAN+rVV10", "program": "dft", "known_error": "In our tests on 74 crystals, 83 quadrupole couplings of various elements lay typically 10% from the measured ones, and within 25% four times in five, though small ones can be far off."}, "notes": ["The gradients are for atoms at rest. Vzz is the tensor's principal value of largest size. A coupling is the size of eQVzz/h, for the isotope's tabulated quadrupole moment Q (Stone, IAEA, INDC(NDS)-0833, 2021). A site's number counts its element's sites in the structure's order.", "Spin–orbit coupling is left out, which can move the gradients at and beside Pb and Th. In our tests it moved some heavy elements' by next to nothing, and Bi's in Bi₂Se₃ by over half.", "We haven't compared a gradient at Pb and Th with measurement, so the known error doesn't cover it.", "The remaining notes are on the crystal's structure and ground state.", "The gap in r²SCAN+rVV10 is typically 20 to 30% too narrow, by our tests."], "caution": "Some of these results are doubtful; see the notes after them.", "values": {"sites": {"K1": {"Vzz_1e21_V_per_m2": -0.86, "asymmetry": 0.87, "Vzz_axis": "at 49° to its shortest bond (to S)", "isotope": "39K", "quadrupole_coupling_size_MHz": 1.25, "highest_NQR_line_MHz": 0.7}, "K2": {"Vzz_1e21_V_per_m2": -1.45, "asymmetry": 0.51, "Vzz_axis": "at 47° to its shortest bond (to S)", "isotope": "39K", "quadrupole_coupling_size_MHz": 2.12, "highest_NQR_line_MHz": 1.1}, "Pb": {"Vzz_1e21_V_per_m2": 6.43, "asymmetry": 0.17}, "Th": {"Vzz_1e21_V_per_m2": 19.5, "asymmetry": 0.68, "isotope": "229Th", "quadrupole_coupling_size_MHz": 1464, "highest_NQR_line_MHz": 408}, "S1": {"Vzz_1e21_V_per_m2": -3.35, "asymmetry": 0.18, "isotope": "33S", "quadrupole_coupling_size_MHz": 5.62, "highest_NQR_line_MHz": 2.82}, "S2": {"Vzz_1e21_V_per_m2": 1.78, "asymmetry": 0.14, "isotope": "33S", "quadrupole_coupling_size_MHz": 2.99, "highest_NQR_line_MHz": 1.5}}}, "structure": {"cell": {"a": 7.36, "b": 4.226, "c": 7.616, "beta": 108.26}, "sites": [["K", "1a", 0, 0, 0], ["K", "1e", 0.5, 0.5, 0], ["Pb", "1f", 0, 0.5, 0.5], ["Th", "1g", 0.5, 0, 0.5], ["S", "2m", 0.2592, 0, 0.714], ["S", "2n", 0.2786, 0.5, 0.2896]], "relaxed_in": "r²SCAN+rVV10", "starting_structure": "a calculated one from the Alexandria database"}, "ground_state": {"method": "r²SCAN+rVV10", "program": "dft", "energy_above_hull_meV_per_atom": 4, "magnetic_order": "none"}, "notes_on_the_results": {"notes": ["Where the asymmetry is near 1, Vzz's sign and axis say little."]}, "run_times": {"this_property": ["r²SCAN+rVV10 single point with electric field gradients (8 atoms, 168 k-points): 23 s on 4 vCPUs (Intel Xeon)."]}}